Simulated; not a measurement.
{"formula": "MnPaF6", "space_group": "R-3", "property": "magnetic ordering temperature, exchange couplings and magnons", "method": {"name": "r²SCAN+U (U = 1.7 eV on Mn) fit to collinear orders' energies, with a classical Monte Carlo", "program": "The DFT code and UppASD 6.0.2", "known_error": "On oxides and fluorides with a U it was mostly too low, and came within a quarter of the measured ordering temperature for 7 of 9 in our first test but only 1 of 11 in a second, where it gave 0.1 to 2 times the measured one, and it was far too high for a ferromagnetic iodide."}, "notes": ["The couplings are from the energies of collinear orders, with the relaxed crystal held. 15 runs were made, in cells of up to 32 atoms. The k-meshes have 16 to 64 points.", "The Curie–Weiss temperature is much rougher than an ordering temperature, and can have the wrong sign where couplings compete.", "With a U the couplings and magnons may still be too strong. Classical spins order too low, which can hide that in the temperature.", "The remaining notes are on the crystal's structure and ground state.", "Few compounds of Pa have been made, so a missing competing phase is likelier than usual.", "A partly filled 5f shell has several states in r²SCAN, and a calculation can end in one that is up to 0.1 eV per atom above the lowest, with another gap and another ranking of the magnetic orders.", "r²SCAN puts the filled 5f levels of protactinium too high and the empty ones too low, so the real gap may be much wider than r²SCAN's, as it was by 1.5 to 2 eV in our tests of three dioxides.", "With spin–orbit coupling a gap in r²SCAN+U is usually too narrow, so it needn't be nearer the real one than the gap without.", "r²SCAN+U can choose the wrong magnetic order, or give one to a crystal that really has none."], "caution": "Some of these results are doubtful; see the notes after them.", "structure": {"cell": {"a": 5.943, "c": 14.955}, "sites": [["Mn", "3a", 0, 0, 0], ["Pa", "3b", 0, 0, 0.5], ["F", "18f", 0.0079, 0.438, 0.7483]], "relaxed_in": "r²SCAN+U (U = 1.7 eV on Mn)", "starting_structure": "a calculated one from the Alexandria database"}, "values": {"curie_temperature_K": null}, "ground_state": {"method": "r²SCAN+U", "program": "dft", "energy_above_hull_meV_per_atom": 32, "magnetic_order": "ferromagnetic"}, "notes_on_the_results": {"notes": ["Because of the f moments of Pa, none of the figures below is given as a value.", "They are fitted to E = −Σ J e·e over pairs of unit vectors, so a positive J favours parallel spins. There are 7 couplings, out to 7.5 Å, which take in those of longer bonds. Of the couplings, 5 are too small to tell from none, and taken as none. The fit misses the energies by 0.03 meV per spin, where those energies span 13 meV per spin. The spins are Mn 5.0 and Pa 1.0 μB, by the orders' net moments. Spin–orbit coupling is left out, and the functional describes the f moments of Pa badly, so what follows may be far from the truth.", "The chief couplings in meV, each with the first atom's number of such neighbours: Mn–Pa +2.21 (6 at 4.24 Å); Mn–Mn +0.02 (6 at 6.05 Å).", "All of one atom's couplings add up to: Mn +13.4, Pa +13.3 meV.", "In the model this order is stable against every small turn, so no spiral, canting or other order lies lower.", "In a classical Monte Carlo (UppASD) it orders at 37 K, against 51 K in mean field. The Curie–Weiss temperature is +20 K for these classical spins.", "Magnons, by UppASD's linear spin-wave theory without anisotropy: their band is 32 meV wide, and the stiffness D of ħω = Dq² is 27 meV Å². That is an exchange stiffness A of 0.42 pJ/m.", "With the same couplings, quantum spins that all had one S would have mean-field and Curie–Weiss temperatures (S + 1)/S times as large as these classical ones. But the model's moments differ in size, and if the real spins do too, no such factor holds.", "The remaining notes are on the crystal's structure and ground state.", "The ground state's moments on protactinium are the spins alone, without the orbital moments that spin–orbit coupling brings. The real moments on protactinium, and their order, may be quite different, or they may vanish."]}, "run_times": {"this_property": ["r²SCAN+U single point, 5 runs (spin-polarised): from 26 s (8 atoms, 4×4×4 k-mesh) to 88 s (16 atoms, 32 k-points) on 4 vCPUs (Intel Xeon), summing to 4.6 min.", "r²SCAN+U single point, 10 runs (spin-polarised): from 22 s (16 atoms, 36 k-points) to 53 s (32 atoms, 16 k-points) on 16 vCPUs (Intel Xeon), summing to 6.5 min.", "UppASD, classical Heisenberg Monte Carlo temperature scan with the model's ground state and spin waves (2 spins and 9 couplings per cell, supercells of some thousands of spins): 19 s on 16 vCPUs (AMD EPYC).", "Together these used 2.1 vCPU-hours."]}}